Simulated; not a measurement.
{"formula": "PbClF", "space_group": "Pnma", "property": "refractive index and optical absorption", "method": {"name": "r²SCAN with spin–orbit coupling, by independent particles, with the shift that would give HSE06's gap without the coupling, and without excitons, local fields or phonons", "program": "dft", "known_error": "In our tests it missed 15 measured gaps of compounds of Tl, Pb or Bi by 0.4 eV on average, mostly too low, and eight refractive indices were 4% too high."}, "notes": ["Each transition is smeared by 0.1 eV, which limits how well an onset is placed.", "In our tests on five halides of Tl or Pb, HSE06's gap with the coupling was 0.4 to 1.0 eV narrower than the measured one.", "The remaining notes are on the crystal's structure and ground state.", "Without spin–orbit coupling, the gap in r²SCAN of a halide of Tl or Pb is typically about 10% too narrow.", "With spin–orbit coupling a gap in r²SCAN is usually too narrow, so it needn't be nearer the real one than the gap without."], "caution": "The crystal's structure or ground state is in some doubt; see the notes after the results.", "structure": {"cell": {"a": 7.162, "b": 4.095, "c": 8.575}, "sites": [["Pb", "4c", 0.2069, 0.25, 0.099], ["Cl", "4c", 0.4637, 0.25, 0.8239], ["F", "4c", 0.3761, 0.25, 0.4538]], "relaxed_in": "r²SCAN", "starting_structure": "a calculated one from the Alexandria database"}, "values": {"refractive_index_at_long_wavelengths": 2.08, "electronic_permittivity": 4.34, "refractive_index_at_589_nm": 2.15, "refractive_index_at_589_nm_by_polarisation": {"along a": 2.16, "along b": 2.17, "along c": 2.13}, "birefringence_at_long_wavelengths": 0.032, "birefringence_at_589_nm": 0.033, "abbe_number": 21, "onset_of_direct_absorption_at_1_per_μm_eV": 4.57, "onset_above_band_gap_eV": 0.22, "onset_of_direct_absorption_at_10_per_μm_eV": 4.68, "direct_absorption_at_589_nm_per_μm": 0, "efficiency_of_an_ideal_solar_cell_0.5_μm_thick_by_direct_absorption_percent": 0.0}, "measured": ["Measured on PbFCl (matlockite, P4/nmm): refractive index 2.1 (at 589 nm).", "Measured on PbFCl (matlockite, P4/nmm): refractive index 2.145 (single crystal, at 589.3 nm, in the basal plane, prism method).", "Measured on PbFCl (matlockite, P4/nmm): refractive index 2.006 (single crystal, at 589.3 nm, along c, prism method).", "Measured on PbFCl (P4/nmm): refractive index 2.006 (at 589 nm, along c).", "Measured on PbFCl (P4/nmm): refractive index 2.15 (single crystal, at 420 nm).", "Measured on PbFCl (P4/nmm): refractive index 2.145 (at 589 nm, in the basal plane)."], "ground_state": {"method": "r²SCAN", "program": "dft", "energy_above_hull_meV_per_atom": 15, "magnetic_order": "none"}, "notes_on_the_results": {"notes": ["Every transition is moved up by 0.62 eV, which without the coupling would make the least direct gap 5.16 eV, as in HSE06. The coupling narrows r²SCAN's least direct gap by 0.60 eV, to 3.95 eV, which the shift makes 4.57 eV. It narrows r²SCAN's band gap by 0.43 eV, and the same change turns the 4.78 eV in HSE06 into 4.34 eV.", "Up to 12 eV, the mean ε₂, smoothed by 0.1 eV, has peaks of 6.7 at 5.7 eV and 6.1 at 7.5 eV.", "Without the coupling, by the same functional and shift, absorption would reach 1 per μm at 5.16 eV, which is 0.38 eV above its band gap of 4.78 eV; the index at 589 nm would be 2.10; the Abbe number would be 26.3; a film's efficiency would be 0.0%.", "The remaining notes are on the crystal's structure and ground state.", "The crystal lies 15 meV per atom above another structure of this formula, a measured one (COD 1536802) in space group P4/nmm."]}, "run_times": {"this_property": ["r²SCAN single point, 2 runs (12 atoms): 8 s (40 k-points) and 30 s (168 k-points) on 4 vCPUs (Intel Xeon).", "HSE06 single point with band energies (12 atoms, 45 k-points, bands at 9 k-points): 29 s on 16 vCPUs (Intel Xeon).", "r²SCAN+SOC single point with band energies (12 atoms, 40 k-points, with a search for the band edges over many further k-points): 14 s on 16 vCPUs (Intel Xeon).", "r²SCAN+SOC single point with independent-particle optics (12 atoms, 108 k-points, 2,916-point k-mesh for the optics, 210 bands): 18 min on 16 vCPUs (Intel Xeon).", "r²SCAN single point with independent-particle optics (12 atoms, 108 k-points, 2,916-point k-mesh for the optics, 105 bands): 83 s on 16 vCPUs (Intel Xeon).", "r²SCAN single point with independent-particle optics (12 atoms, 72 k-points, 36-point k-mesh for the optics, 105 bands, k·p interpolation between the k-points): 68 s on 4 vCPUs (Intel Xeon).", "Together these used 5.4 vCPU-hours."]}}